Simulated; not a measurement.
{"formula": "Sr2ZnGaN", "space_group": "P2_1/m", "property": "plasma frequency and Fermi velocity", "method": {"name": "r²SCAN", "program": "The DFT code and BoltzTraP2 26.3.1", "known_error": "In our tests on 28 metals, its plasma frequencies missed the measured ones by 13% in the median and were mostly too high, most of all in the magnets Fe and FeSn, at 1.7 and 2.6 times the measured."}, "notes": ["These are the figures of the magnetic order that is given, and can change much with that order."], "caution": "Some of these results are doubtful; see the notes after them.", "structure": {"cell": {"a": 7.441, "b": 3.857, "c": 8.884, "beta": 110.6}, "sites": [["Sr", "2e", 0.182, 0.25, 0.3753], ["Sr", "2e", 0.1906, 0.25, 0.971], ["Zn", "2e", 0.5523, 0.25, 0.7432], ["Ga", "2e", 0.6857, 0.25, 0.2911], ["N", "2e", 0.8278, 0.25, 0.8272]], "relaxed_in": "r²SCAN", "starting_structure": "a calculated one from the Alexandria database"}, "values": {"plasma_frequency_eV": null, "rms_fermi_velocity_1e5_m_per_s": null, "resistivity_times_mean_free_path_1e-16_ohm_m2": null}, "ground_state": {"method": "r²SCAN", "program": "dft", "energy_above_hull_meV_per_atom": 84, "magnetic_order": "antiferromagnetic"}, "notes_on_the_results": {"notes": ["BoltzTraP2 interpolated the bands from 15148 irreducible k-points. The sums over the Fermi surface are at 300 K, without spin–orbit coupling. The plasma frequency is Drude's, unscreened. All electrons are taken to have one mean free path λ, which isn't calculated. Correlations that make electrons heavier are left out. The figures below failed a check, so they are only a guide, and aren't given as values.", "The plasma frequency is 2.64 eV along b, 0.58 at 15° from the normal to the bc plane and 0.40 at 15° from c, with a root mean square of 1.58. The root-mean-square velocity is 2.85 × 10⁵ m/s. On their own k-mesh, these sums have 0.28 states per eV and atom at the Fermi level.", "The resistivity times λ is 32.5 × 10⁻¹⁶ Ω m² along b, 232 at 14° from the normal to the bc plane and 393 at 14° from c, with a harmonic mean of 79.8.", "These figures aren't settled: between the two densest k-meshes that were used, the lowest, the middle and the highest plasma frequency differ by 0.00, 0.01 and 0.19 eV, and their root mean square by 7%.", "The remaining notes are on the crystal's structure and ground state.", "Only some starts reach its moments, and DFT often gives such a metal moments that the real one lacks, so this one's may not be real.", "In its magnetic order, a distortion strains the crystal by up to 0.4% and shifts atoms by up to 0.01 Å, which is averaged out in the structure that is given."]}, "run_times": {"this_property": ["r²SCAN single point with band energies, 36 runs (20 atoms, 240 k-points, spin-polarised): from 81 s (bands at 92 k-points) to 7.2 min (bands at 626 k-points) on 16 vCPUs, summing to 1.7 h.", "BoltzTraP2, band interpolation and Boltzmann transport, 4 runs (20 atoms, 16 bands): from 4 s (92 irreducible k-points) to 22 s (1,879 irreducible k-points) on 4 vCPUs, summing to 38 s.", "BoltzTraP2, band interpolation and Boltzmann transport, 2 runs (20 atoms, 16 bands): 52 s (4,756 irreducible k-points) and 12 min (15,148 irreducible k-points) on 32 vCPUs (Intel Xeon).", "Together these used 35 vCPU-hours."]}}